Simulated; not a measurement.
{"formula": "La2TeF4", "space_group": "R-3m", "property": "spin–orbit splittings at the band edges", "method": {"name": "r²SCAN with spin–orbit coupling", "program": "dft", "known_error": "In our tests on 11 semiconductors with no atom heavier than tellurium, r²SCAN's split-off energies were typically 5% under the measured ones (in Carrier and Wei, arXiv:cond-mat/0403409), while its gaps are usually too narrow, and its spin splittings have had only one test against measurement (Sakano et al., arXiv:1205.3005)."}, "notes": ["The bands, and so the gap, were made self-consistent with spin–orbit coupling, with no atom moved.", "The crystal has an inversion, which with time reversal keeps every level twofold, so no band's spins are split.", "Coordinates of k are in the reciprocal axes of the conventional cell.", "The remaining notes are on the crystal's structure and ground state.", "The gap of a halide in r²SCAN is typically 25 to 35% too narrow, by our tests.", "With spin–orbit coupling a gap in r²SCAN is usually too narrow, so it needn't be nearer the real one than the gap without."], "structure": {"cell": {"a": 4.229, "c": 24.536}, "sites": [["La", "6c", 0, 0, 0.2384], ["Te", "3a", 0, 0, 0], ["F", "6c", 0, 0, 0.1396], ["F", "6c", 0, 0, 0.4356]], "relaxed_in": "r²SCAN", "starting_structure": "a calculated one from the Alexandria database"}, "values": {"r²SCAN_gap_without_the_coupling_eV": 2.4, "r²SCAN_gap_with_the_coupling_eV": 2.16, "valence_top_at": "zone-boundary point k = (0, 0, 1.5)", "conduction_bottom_at": "zone-boundary point k = (0, 0, 1.5)", "valence_spin_splitting_meV": 0, "valence_spin_splitting_coefficient_α_eV_Å": 0, "conduction_spin_splitting_meV": 0, "conduction_spin_splitting_coefficient_α_eV_Å": 0}, "ground_state": {"method": "r²SCAN", "program": "dft", "energy_above_hull_meV_per_atom": 0, "magnetic_order": "none"}, "notes_on_the_results": {"notes": ["Without the coupling, neither edge is a threefold level that lies clear of the other bands, so no split-off energy is given."]}, "run_times": {"this_property": ["r²SCAN+SOC single point with band energies (7 atoms, 100 k-points, with a search for the band edges over many further k-points): 10 s on 16 vCPUs (AMD EPYC)."]}}